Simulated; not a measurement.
{"formula": "YVO3", "space_group": "P6_3cm", "property": "relaxed structure and formation energy", "method": {"name": "r²SCAN+U (U = 1 eV on V)", "program": "dft", "known_error": "On oxides and halides with a U in our tests, it missed measured formation enthalpies by 0.03 eV per atom and volumes by 1% on average. Its competing phases and elements may have used any of our builds. Put on one zero, their energies agreed within 0.13 meV per atom in nine of ten, but about one magnetic run in fifty ended in another state."}, "notes": ["A learned potential took the relaxation's first steps, and DFT finished it. No distortion of lower symmetry was looked for, except any that an order of spins or orbitals brings, so the crystal may be unstable against one.", "The hull is built from a list of measured and predicted phases of these elements, in the same method. Most of those were relaxed by a learned potential and then loosely by DFT, which in a few left the potential's cell as it was.", "The energies of the metals with a U, and of O₂, F₂ and Cl₂, each have a shift that is fitted to measured formation enthalpies.", "A label such as Y1 counts that element's sites, in the structure's order.", "The formation energy is relative to hcp Y (ferromagnetic in r²SCAN, unlike the real metal; the moments lower that metal by about 40 meV per Y atom), V's fitted energy and O₂'s fitted energy.", "The relaxed crystal is itself among the listed phases, one from the Materials Project.", "In our tests on oxides, the gap in r²SCAN with a U missed measured ones by 0.5 eV on average, and was about as often too wide as too narrow.", "r²SCAN+U can choose the wrong magnetic order, or give one to a crystal that really has none."], "caution": "Some of these results are doubtful; see the notes after them.", "values": {"formation_energy_eV_per_atom": -3.174, "energy_above_hull_meV_per_atom": 112, "band_gap_eV": 1.1, "gap_is_direct": false, "least_direct_gap_eV": 1.16, "density_g_per_cm3": 4.95, "volume_Å3_per_atom": 12.61, "magnetic_order": "antiferromagnetic", "kind_of_order_is_decided_in_this_method": false, "net_moment_μB_per_formula_unit": 0.0, "dimensions_of_bonding": 3, "is_polar": true, "nearest_neighbours_Å": {"V–O": 1.88, "Y–O": 2.23}, "neighbours": {"Y1 and Y2": "7 O at 2.23 to 2.47 Å", "V": "5 O (1 at 1.88, 1 at 2.03 and 3 at 2.04 Å) [VO₅ trigonal bipyramid]", "O1 and O2": "3 V at 2.04 Å and 1 Y at 2.43 to 2.47 Å", "O3 and O4": "1 V at 1.88 to 2.03 Å and 3 Y at 2.23 to 2.35 Å"}, "shortest_distances_of_other_pairs_Å": {"Y–V": 3.35, "V–V": 3.48, "Y–Y": 3.5}, "lowest_mixture_of_other_formulas": [{"formula": "Y3VO6", "space_group": "R-3", "share_of_atoms": 0.667, "formation_energy_eV_per_atom": -3.6, "structure_is_from": "Alexandria"}, {"formula": "V2O3", "space_group": "C2/c", "share_of_atoms": 0.333, "formation_energy_eV_per_atom": -2.517, "structure_is_from": "the Materials Project"}], "energy_above_that_mixture_meV_per_atom": 65}, "measured": ["Measured on YVO3 (orthorhombic perovskite, G-type spin and C-type orbital order, Pnma): band gap 1.5 eV (single crystal, 10 K, reflectivity with Kramers-Kronig analysis).", "Measured on YVO3 (perovskite, Pnma): band gap 1.7 eV (single crystal, RIXS at O K edge).", "Measured on YVO3 (Pnma): volume 11.14 Å³/atom (diffraction)."], "structure": {"cell": {"a": 6.054, "c": 11.922}, "sites": [["Y", "2a", 0, 0, 0], ["Y", "4b", "1/3", "2/3", 0.0455], ["V", "6c", 0.3353, 0, 0.2768], ["O", "2a", 0, 0, 0.2927], ["O", "4b", "1/3", "2/3", 0.2497], ["O", "6c", 0.3048, 0, 0.1071], ["O", "6c", 0.3624, 0, 0.4343]], "relaxed_in": "r²SCAN+U (U = 1 eV on V)", "before_relaxation": {"source": "a calculated one from the Alexandria database", "space_group": "P6_3cm", "cell": {"a": 6.145, "c": 12.061}, "sites": [["Y", "2a", 0, 0, 0], ["Y", "4b", "1/3", "2/3", 0.0442], ["V", "6c", 0.3355, 0, 0.2757], ["O", "2a", 0, 0, 0.2917], ["O", "4b", "1/3", "2/3", 0.2474], ["O", "6c", 0.3059, 0, 0.1059], ["O", "6c", 0.3613, 0, 0.4346]]}}, "notes_on_the_results": {"notes": ["Through its 7 O, each Y shares edges with 6 Y and 3 V, and corners with 3 V. Through its 5 O, V shares edges with 3 Y, and corners with 3 Y and 6 V (V–O–V 118 to 119°).", "The crystal lies 112 meV per atom above another structure of this formula, a measured one (COD 1531189) in space group Pnma. That structure has a formation energy of −3.285 eV per atom and 11.3 Å³ per atom, and is listed with 20 atoms in its primitive cell. On its own mesh of k-points, that structure's gap is 1.4 eV in r²SCAN+U (a full calculation may find another magnetic order, and a gap that differs by about 1 eV).", "The magnetic order is undecided, since the lowest states are too close to rank with confidence.", "The gap depends on the order: in r²SCAN+U and on the same k-points, another state, with a net moment of 0.7 μB per formula unit, has a gap that is 0.09 eV narrower.", "In its magnetic order, a distortion shifts atoms by up to 0.02 Å, which is averaged out in the structure that is given.", "Occupations of the d shells' natural orbitals, out of 1 for each spin, with U = 1 eV on V: V, majority 0.97 × 2, 0.28, 0.17, 0.16 and minority 0.24, 0.14, 0.13, 0.10, 0.09.", "The electrons with a U may settle in several states, and this is the lowest that a search found in this cell.", "The band gap is indirect, from M to Γ. The least direct gap lies at Γ."]}, "run_times": {"relaxation_and_ground_state": ["The learned potential PET-OMat, first guess at the structure, which DFT may not use (30 atoms): 12 s on 4 vCPUs (AMD EPYC).", "r²SCAN+U single point, 3 runs (30 atoms): from 30 s (75 k-points, light settings) to 91 s (32 k-points, spin-polarised) on 4 vCPUs, summing to 2.6 min.", "r²SCAN+U single point, 22 runs (spin-polarised): from 14 s (30 atoms, 18 k-points, light settings) to 2.2 min (30 atoms, 144 k-points) on 16 vCPUs, summing to 20 min.", "r²SCAN+U search for the lowest filling of the orbitals, 2 runs (30 atoms, spin-polarised, light settings): 61 s (9 k-points) and 16 min (18 k-points) on 4 vCPUs (Intel Xeon).", "r²SCAN+U relaxation, 5 runs (spin-polarised): from 30 s (30 atoms, 32 k-points, 6 steps) to 62 s (60 atoms, 16 k-points, 6 steps) on 16 vCPUs (AMD EPYC), summing to 3.6 min.", "r²SCAN+U single point with band energies, 2 runs (30 atoms, 144 k-points, spin-polarised): 2.1 min (bands at 32 k-points) and 2.9 min (bands at 110 k-points) on 16 vCPUs.", "Together these used 8.9 vCPU-hours."]}}